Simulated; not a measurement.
{"material": "amorphous Zr₂Al₂O₇", "defect": "Sn in place of Al", "method": "These results are calculated by density functional theory, in the hybrid HSE06 unless a key names another functional. The film is modelled by 6 periodic cells, with no surface, which were chosen from 8 for a low energy and a wide gap. First the learned potential PET-MAD-S 1.6 quenched them from the melt at about 60 K/ps, with springs to keep hot anions from pairing. r²SCAN then aged each by keeping whichever of over 100 local disturbances lowered it, and r²SCAN+rVV10 relaxed it to zero stress. Plain r²SCAN then relaxed its atoms once more. Each site is a random Al atom of a cell. The film only relaxes about the defect, and isn't melted or annealed with it, so an impurity that was there during growth may be bonded otherwise. Our plane-wave PAW DFT code relaxed each charge at fixed volume and spin, first in r²SCAN (500 eV) from distorted starts and from the neighbouring charges' structures, and then in HSE06 (450 eV) from the best of those, at Γ. Spin–orbit coupling and zero-point motion are left out. Charged cells have Kumagai and Oba's correction, and vertical levels that of Gake et al., both in our own code, with the film's dielectric constants from perturbation theory in r²SCAN, at Γ in one to three of its cells.", "known_error": "In our tests, mostly on vacancies, H and main-group guests in oxides and nitrides, a site's thermodynamic level in HSE06 moved by 0.05 eV in VASP at the same structures (root mean square), by 0.2 in a cell four times as large, and by 0.2 with 60% more starts, which moved a mean of six sites by 0.1. Most hardly moved, and a few by 1 eV or more. Those starts moved HSE06's vertical levels by 0.4 eV, and formation energies in both HSE06 and r²SCAN by 0.2, apart from two sites in Si₃N₄. Where we compared them, HSE06's gaps of such cells lay from about 1.5 eV under measured ones (SiO₂ and AlN) to about 1 over (Nb₂O₅), so whether a level near an edge is in a real film's gap isn't settled.", "check_against_measurements": "In HSE06, eleven vertical levels in amorphous oxides were 0.9 eV from measured absorption, photoemission and detrapping energies (root mean square), which misses our bar of 0.6, though an absorption also has the attraction that these leave out. The error in a change was 1.2 eV, against 2.1 for predicting none. HSE06's thermodynamic levels in two silicate glasses failed against redox potentials in melts: under 80% of pairs were in order, and changes were worse than predicting none. A melt compensates each charge and these cells don't, and the errors follow the defect's charge, by about 1 eV for each unit.", "definitions": "A level is the Fermi level at which two relaxed charges are equal in energy, whatever barrier lies between them. A vertical level keeps the atoms of its first charge, and has no attraction between electron and hole. Each method's edges are its own highest filled and lowest empty levels of the same cell with nothing added. They can be tail states, and they and the film's own traps can lie on the miscoordinated atoms that a fast quench leaves. U is the level at which a charge gains an electron less that at which it loses one. It is given only at sites where every carrier is on or beside the defect, and the spin on the Sn changes in both steps with no bond between anions made or broken, so its mean needn't be the difference of the mean levels. A carrier counts as spread if under about half of it lies in a sphere of 15 atoms' volume. So small a cell can't hold a shallow, hydrogen-like state. A state with no unpaired electron is spin-restricted. Each method has its own state of each charge, which is the lowest that it found, except that one with a spread carrier has to be 0.7 eV lower to count, and one with a carrier trapped elsewhere 0.5 eV. Charges that weren't tried can be lower, as the film itself can trap further carriers. A bond is any contact within 0.45 Å of the covalent radii's sum that no third atom bridges at over 80°. Formation energies have the Fermi level at the method's own valence edge, and exchange atoms with grey Sn and fcc Al. They leave out what the glass itself gained, where undoing the defect shows a gain. If the Sn held all the change, its formal valence would be the charge plus 3. An atom's spin or share is that in its Voronoi cell.", "charges_tried": ["+1", "0", "−1"], "site": "3 of 6", "place_angstrom": [6.4, 0.67, 9.99], "bonds_of_the_Al_that_was_there_in_r2scan": "O at 1.74, O at 1.76, O at 1.77, O at 1.81 Å", "the_host_cells_atoms_by_number_of_bonds_in_r2scan": {"Al": {"4": 6, "5": 11, "6": 3}, "O": {"2": 1, "3": 41, "4": 27, "5": 1}, "Zr": {"6": 5, "7": 9, "8": 6}}, "structure_before_relaxing_made_from_the_r2scan_host": {"lattice_angstrom": [[10.714, -0.112, -0.117], [-0.111, 10.955, 0.181], [-0.117, 0.184, 10.579]], "positions_angstrom": {"Al1": [8.22, 5.97, 4.53], "Al2": [-0.12, 9.54, 8.45], "Al3": [1.67, 11.92, 8.99], "Al4": [3.03, 5.37, 9.95], "Al5": [2.36, 6.04, 5.57], "Al6": [3.88, 1.42, 3.73], "Al7": [2.24, 8.37, 7.06], "Al8": [3.09, 9.42, 4.25], "Al9": [5.32, 5.04, 1.35], "Al10": [0.44, 10.5, 5.94], "Al11": [8.19, 6.18, 1.5], "Al12": [6.21, 10.92, 4.42], "Al13": [10.07, 7.25, 6.2], "Al14": [9.05, 4.87, 7.51], "Al15": [2.43, 8.72, 9.98], "Al16": [0.48, 9.7, 2.77], "Al17": [9.58, 0.92, 4.0], "Al18": [8.04, 8.99, 10.18], "Al19": [10.27, 1.46, 7.39], "O20": [3.46, 7.43, 6.14], "O21": [1.35, 4.75, 6.34], "O22": [5.18, 2.95, 7.46], "O23": [4.55, 4.38, 10.53], "O24": [7.58, 3.0, 1.59], "O25": [10.49, 10.19, 4.18], "O26": [0.03, 1.33, 9.42], "O27": [7.52, 8.66, 8.51], "O28": [3.18, 10.85, 3.2], "O29": [9.52, 5.05, 0.88], "O30": [9.71, 9.64, 9.77], "O31": [1.08, 7.31, 6.11], "O32": [3.54, 7.08, 9.63], "O33": [7.69, 10.77, 10.78], "O34": [8.66, 0.64, 7.5], "O35": [5.28, 4.23, 2.88], "O36": [8.04, 10.95, 4.48], "O37": [4.25, 8.09, 3.63], "O38": [9.62, 4.55, 9.16], "O39": [3.62, 9.01, 1.01], "O40": [9.45, 2.41, 0.06], "O41": [1.24, 5.3, 9.75], "O42": [9.86, 9.13, 6.68], "O43": [9.32, 5.28, 5.77], "O44": [4.66, 10.03, 5.07], "O45": [3.22, 2.28, 2.34], "O46": [9.79, 1.19, 2.27], "O47": [10.56, 1.17, 5.52], "O48": [6.85, 3.41, 5.56], "O49": [5.54, 9.14, 7.09], "O50": [0.85, 3.25, 1.36], "O51": [8.86, 7.26, 0.18], "O52": [2.43, 5.87, 3.78], "O53": [8.99, 2.66, 4.07], "O54": [9.31, 3.02, 7.04], "O55": [4.94, 0.8, 0.14], "O56": [1.74, 8.62, 3.27], "O57": [7.41, 7.53, 2.46], "O58": [2.77, 5.2, 1.28], "O59": [2.07, 10.51, 10.01], "O60": [8.18, 5.06, 3.06], "O61": [6.55, 6.13, 5.12], "O62": [6.73, 2.38, 9.48], "O63": [6.9, 5.35, 0.56], "O64": [1.14, 8.31, 8.6], "O65": [1.11, 2.54, 7.71], "O66": [3.78, 1.5, 5.49], "O67": [9.22, 7.45, 4.58], "O68": [6.28, -2.27, 10.36], "O69": [6.42, 0.61, 5.99], "O70": [7.17, 8.8, 5.33], "O71": [0.19, 4.42, 3.54], "O72": [3.35, 1.3, 7.99], "O73": [9.58, 9.36, 1.94], "O74": [1.88, 2.93, 4.71], "O75": [3.47, 9.21, 8.28], "O76": [1.38, 7.54, 0.54], "O77": [9.65, 6.64, 7.86], "O78": [4.77, 6.65, 1.66], "O79": [1.06, -0.05, 1.41], "O80": [2.39, 2.13, 10.19], "O81": [5.61, 6.62, 7.51], "O82": [6.43, 9.87, 2.97], "O83": [0.66, 10.96, 7.73], "O84": [7.36, 4.45, 8.02], "O85": [3.86, 4.81, 5.86], "O86": [3.2, 4.16, 8.53], "O87": [5.94, 11.2, 8.5], "O88": [2.13, 9.81, 5.86], "O89": [5.67, 1.46, 3.52], "Zr90": [3.04, 0.32, 0.98], "Zr91": [10.71, 3.5, 5.26], "Zr92": [9.77, 0.45, 11.0], "Zr93": [5.72, 4.83, 6.61], "Zr94": [4.5, 0.0, 6.83], "Zr95": [7.2, 2.18, 7.24], "Zr96": [2.76, 7.1, 2.16], "Zr97": [7.54, 9.91, 7.02], "Zr98": [5.23, 8.06, 8.8], "Zr99": [9.63, 3.32, 2.13], "Zr100": [2.14, 3.94, 2.8], "Zr101": [8.36, 9.04, 3.54], "Zr102": [10.45, 6.58, 9.86], "Zr103": [5.53, 8.5, 1.83], "Zr104": [5.37, 7.84, 5.46], "Zr105": [7.83, 4.01, 10.19], "Zr106": [4.36, 2.7, 9.4], "Zr107": [0.49, 3.38, 9.95], "Zr108": [6.79, 3.18, 3.46], "Zr109": [2.87, 3.12, 6.61], "Sn110": [6.4, 0.67, 9.99]}}, "gap_in_hse06_ev": 5.06, "gap_in_r2scan_ev": 3.94, "levels": [{"charges": "+1/0", "above_valence_edge_in_hse06_ev": 3.0, "below_conduction_edge_in_hse06_ev": 2.07, "above_valence_edge_in_r2scan_ev": 2.26}, {"charges": "0/−1", "above_valence_edge_in_hse06_ev": 2.85, "below_conduction_edge_in_hse06_ev": 2.22, "above_valence_edge_in_r2scan_ev": 2.18}, {"charges": "+1/−1", "above_valence_edge_in_hse06_ev": 2.92, "below_conduction_edge_in_hse06_ev": 2.14, "above_valence_edge_in_r2scan_ev": 2.22}], "vertical_levels": [{"from_charge": "+1", "to_charge": "0", "above_valence_edge_in_hse06_ev": 4.58, "below_conduction_edge_in_hse06_ev": 0.48}, {"from_charge": "0", "to_charge": "+1", "above_valence_edge_in_hse06_ev": 1.56, "below_conduction_edge_in_hse06_ev": 3.5}, {"from_charge": "0", "to_charge": "−1", "above_valence_edge_in_hse06_ev": 4.13, "below_conduction_edge_in_hse06_ev": 0.94}, {"from_charge": "−1", "to_charge": "0", "above_valence_edge_in_hse06_ev": 1.58, "below_conduction_edge_in_hse06_ev": 3.49}], "u_by_charge_in_hse06_ev": {"0": -0.15}, "states_in_hse06": [{"charge": "+1", "unpaired_electrons": 0, "lowest_of_the_charges_tried_at_fermi_levels": "below 2.92 eV", "formation_energy_in_r2scan_ev": 3.24, "correction_included_in_hse06_ev": 0.28, "bonds_of_the_added_Sn": "O at 1.94, O at 1.96, O at 2.00, O at 2.25, O at 2.25 Å", "unpaired_electrons_tried_in_either_method": [0], "starts": {"HSE06": 1, "r²SCAN": 8}, "largest_force_ev_per_angstrom": 0.033, "relaxed_positions_of_atoms_that_moved_over_0.15_angstrom": {"O22": [5.16, 3.13, 7.54], "O24": [7.48, 2.64, 1.7], "O33": [7.82, 10.81, 10.88], "O55": [4.91, 0.93, 0.43], "O62": [6.73, 2.46, 9.7], "O70": [7.01, 8.98, 5.08], "O82": [6.46, 10.22, 2.59], "O86": [3.08, 4.05, 8.59], "O87": [5.58, 11.71, 8.44], "Zr95": [7.04, 2.09, 7.37], "Zr106": [4.42, 2.54, 9.38], "Zr108": [6.78, 3.25, 3.63], "Sn110": [6.67, 1.12, 11.5]}}, {"charge": "0", "unpaired_electrons": 1, "carriers": "on or beside the defect", "formation_energy_in_r2scan_ev": 5.5, "bonds_of_the_added_Sn": "O at 2.03, O at 2.06, O at 2.15, O at 2.16 Å", "atoms_with_most_spin": [{"atom": "Sn110", "spin": 0.42}, {"atom": "O33", "spin": 0.14, "from_the_added_atom_angstrom": 2.1, "bonds": "Al at 1.89, Zr at 2.05, Sn at 2.06 Å"}, {"atom": "O24", "spin": 0.13, "from_the_added_atom_angstrom": 2.2, "bonds": "Zr at 2.14, Sn at 2.16, Zr at 2.20, Zr at 2.35 Å"}, {"atom": "O55", "spin": 0.1, "from_the_added_atom_angstrom": 2.0, "bonds": "Sn at 2.03, Zr at 2.06, Zr at 2.13 Å"}], "unpaired_electrons_tried_in_either_method": [1], "starts": {"HSE06": 1, "r²SCAN": 17}, "largest_force_ev_per_angstrom": 0.037, "relaxed_positions_of_atoms_that_moved_over_0.15_angstrom": {"O22": [5.15, 3.13, 7.49], "O33": [7.83, 10.73, 10.82], "O55": [4.83, 0.95, 0.31], "O62": [6.72, 2.53, 9.62], "O72": [3.23, 1.36, 7.92], "O87": [5.58, 11.74, 8.44], "Zr95": [7.04, 2.12, 7.34], "Zr108": [6.79, 3.28, 3.59], "Sn110": [6.69, 1.25, 11.36]}}, {"charge": "−1", "unpaired_electrons": 0, "carriers": "on or beside the defect", "lowest_of_the_charges_tried_at_fermi_levels": "above 2.92 eV", "formation_energy_in_r2scan_ev": 7.68, "correction_included_in_hse06_ev": -0.08, "bonds_of_the_added_Sn": "O at 2.13, O at 2.17, O at 2.37, O at 2.41 Å", "other_minima": [{"uncorrected_energy_over_this_in_hse06_ev": 0.21, "unpaired_electrons": 0}], "unpaired_electrons_tried_in_either_method": [0, 2], "starts": {"HSE06": 2, "r²SCAN": 31}, "largest_force_ev_per_angstrom": 0.021, "relaxed_positions_of_atoms_that_moved_over_0.15_angstrom": {"O22": [5.14, 3.1, 7.43], "O30": [9.82, 9.5, 9.77], "O33": [7.87, 10.63, 10.76], "O55": [4.72, 0.9, 0.19], "O62": [6.68, 2.57, 9.58], "O87": [5.61, 11.72, 8.43], "Zr95": [7.05, 2.13, 7.35], "Zr106": [4.42, 2.56, 9.34], "Sn110": [6.63, 1.13, 11.46]}}]}